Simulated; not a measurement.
{"material": "TiPt₃ on InP(001)", "family": "metallic compounds on III–V and II–VI semiconductors", "design": {"semiconductor": "InP", "face": "(001)", "contact": "TiPt3"}, "name": "TiPt₃ on InP(001)", "semiconductor": "InP", "semiconductor_face": "(001)", "contact": "TiPt3", "contact_structure": "relaxed from COD 1539263", "contact_space_group": "Pm-3m", "spin": "none, so any magnetic order is left out", "terminating_element": null, "segregated_element": null, "method": "Periodic cells of alternating semiconductor and contact, each with two interfaces and its own orientation of the contact, which takes the strain. The learned potential PET-MAD chose each cell's endings and arrangement. Our DFT code then relaxed all but the semiconductor's middle in r²SCAN (PAW, 480 eV). A barrier joins r²SCAN's Fermi level to the bulk's HSE06 band edges through the electrostatic potential in that middle, with spin–orbit coupling in the valence edge. It and the interface energy are means of the cell's two interfaces. The interface energy is against the bulk semiconductor and the strained contact, whose strain energy is the learned potential's, at the chemical potentials given, which are in the middle of any range that is left free, and against the pure element for any added atoms. That with no reservoir has each cell at the potentials that favour it least, of those that the two crystals allow. A relaxation has settled once its forces are under 0.12 eV/Å and the next step promises under 0.03 eV, or once they are under 0.35 eV/Å and two steps have gained under 0.03 eV.", "check_against_measurements": {"summary": "This method failed its comparison with measurements on such contacts. Against 47 published barriers of cleanly laid contacts on III–V crystals, nearly all pure metals and two on an antimony-covered face, it was 0.30 eV off (root mean square), and 0.19 eV too low on average. The difference between two contacts on one crystal was 0.22 eV off, which is worse than the 0.17 eV of predicting none, though the difference between two semiconductors under one metal did beat that. These compounds, the ordered alloys and interface energies are unchecked. So these values are this method's, and aren't known to be a real contact's.", "properties": {}}, "notes": ["every interface is clean and at 0 K; the search lets the outer 3 to 4 Å of each crystal mix, which for a reactive metal can take up most or all of the contact, as that may be only 11 Å thick", "the search is short and can miss the lowest arrangement, and the barriers have no image lowering or band bending", "the k-mesh is shifted to leave out the zone's centre, so states at a band's very edge aren't sampled; a negative barrier means that the Fermi level lies in the band, and its size is rough", "VASP supplied the band edges' small steps from the k-mesh to the true extrema, and the spin–orbit shift"], "caution": "Some of these results are doubtful; see the notes after them.", "electron_barrier_eV": 0.31, "hole_barrier_eV": 1.02, "hse06_band_gap_eV": 1.34, "interface_energy_J_per_m2": 0.68, "interface_energy_with_no_reservoir_J_per_m2": 1.21, "values_are": "means over the cells", "cells_without_a_result": 0, "barrier_standard_error_eV": 0.14, "barrier_standard_error_is": "from these cells' scatter", "chemical_potentials_against_the_elements_eV": {"In": -0.38, "P": -0.38, "Ti": -1.84, "Pt": -0.61}, "cells": [{"contact_face": "(110)", "contact_strains_percent": [1.0, -4.8], "area_angstrom2": 104.6, "formula": "In48P53Pt67Ti20", "electron_barrier_eV": 0.38, "hole_barrier_eV": 0.95, "interface_energy_J_per_m2": 0.77, "k_mesh": [4, 2, 1], "largest_force_eV_per_angstrom": 0.098, "relaxation_settled": true, "thickest_mixed_layer_angstrom": 1.2, "contact_atoms": 87, "contact_atoms_over_3.6_angstrom_from_the_semiconductors": 46, "structure_from_the_learned_potential": {"lattice_angstrom": [[4.174, 8.349, 0.0], [-8.349, 8.349, 0.0], [2.896, -5.173, 37.024]], "species": ["Pt", "Pt", "Pt", "Pt", "Pt", "Pt", "Pt", "Pt", "Pt", "Pt", "Ti", "Ti", "Ti", "Pt", "Pt", "Ti", "Pt", "Ti", "Pt", "Pt", "P", "Pt", "Pt", "Pt", "Pt", "Pt", "P", "Pt", "Pt", "Pt", "P", "P", "P", "In", "In", "In", "In", "In", "In", "P", "P", "P", "P", "P", "P", "In", "In", "In", "In", "In", "In", "P", "P", "P", "P", "P", "P", "In", "In", "In", "In", "In", "In", "P", "P", "P", "P", "P", "P", "In", "In", "In", "In", "In", "In", "P", "P", "P", "P", "P", "P", "In", "In", "In", "In", "In", "In", "P", "P", "P", "P", "P", "P", "In", "In", "In", "In", "In", "In", "P", "P", "P", "P", "P", "P", "In", "In", "In", "In", "In", "In", "P", "P", "P", "P", "P", "P", "In", "In", "In", "In", "In", "In", "P", "P", "P", "P", "Pt", "Pt", "Pt", "P", "Pt", "Pt", "Pt", "Pt", "Pt", "Pt", "P", "Ti", "Pt", "Ti", "Pt", "Ti", "Pt", "Pt", "Ti", "Ti", "Pt", "Pt", "Pt", "Pt", "Pt", "Pt", "Pt", "Pt", "Pt", "Pt", "Pt", "Pt", "Pt", "Pt", "Pt", "Pt", "Ti", "Ti", "Ti", "Ti", "Ti", "Pt", "Pt", "Pt", "Pt", "Pt", "Pt", "Pt", "Pt", "Pt", "Pt", "Pt", "Pt", "Pt", "Pt", "Pt", "Ti", "Ti", "Ti", "Ti", "Ti"], "cartesian_positions_angstrom": [[1.522, 3.078, -15.567], [-3.1, 3.966, -15.569], [2.356, 9.78, -15.579], [-5.579, 8.957, -15.541], [-0.91, 8.085, -15.559], [-3.436, 13.141, -15.53], [-2.172, 10.616, -15.506], [-4.304, 6.454, -15.509], [-4.729, 15.59, -15.517], [0.34, 5.616, -15.473], [-0.805, 3.509, -14.247], [-3.238, 8.511, -14.181], [0.157, 10.174, -14.161], [-4.571, 11.124, -14.106], [-1.994, 6.039, -14.094], [-6.452, 6.889, -14.054], [0.391, 0.944, -14.066], [2.487, 5.126, -14.022], [-1.144, 12.791, -13.975], [1.426, 7.745, -13.965], [-3.29, 12.778, -13.046], [1.359, 3.082, -12.769], [-2.95, 3.804, -12.754], [-5.59, 9.011, -12.734], [-0.917, 8.208, -12.709], [-2.294, 10.574, -12.627], [3.007, 8.635, -12.508], [-4.155, 6.586, -12.492], [0.244, 5.691, -12.489], [-4.318, 14.899, -12.407], [-0.654, 3.652, -11.736], [-0.055, 10.275, -11.681], [-3.613, 8.778, -11.581], [-6.237, 6.481, -10.709], [-1.991, 6.222, -10.707], [2.05, 6.132, -10.548], [-6.259, 10.373, -10.392], [2.132, 10.328, -10.173], [-2.003, 10.482, -9.884], [-6.242, 12.484, -8.906], [-2.129, 12.772, -8.901], [-6.276, 8.32, -8.874], [2.105, 8.158, -8.844], [-2.157, 4.248, -8.871], [-1.997, 8.194, -8.809], [0.018, -0.028, -7.369], [-0.029, 4.162, -7.448], [0.051, 8.31, -7.316], [-0.036, 12.598, -7.384], [-4.152, 8.341, -7.422], [-4.196, 12.548, -7.386], [-0.005, 2.085, -5.928], [0.011, 6.206, -5.889], [-0.003, 10.463, -5.931], [-4.183, 6.298, -5.882], [-4.164, 10.438, -5.932], [-4.175, 14.604, -5.881], [-6.262, 6.262, -4.428], [-6.262, 10.436, -4.428], [2.087, 6.262, -4.428], [-2.087, 2.087, -4.428], [-2.087, 6.262, -4.428], [-2.087, 10.436, -4.428], [-6.262, 8.349, -2.952], [2.087, 4.174, -2.952], [2.087, 8.349, -2.952], [-2.087, 4.174, -2.952], [-2.087, 8.349, -2.952], [-2.087, 12.524, -2.952], [0.0, 12.524, -1.476], [-4.174, 8.349, -1.476], [-4.174, 12.524, -1.476], [0.0, 0.0, -1.476], [0.0, 4.174, -1.476], [0.0, 8.349, -1.476], [-4.174, 6.262, 0.0], [-4.174, 10.436, 0.0], [-4.174, 14.611, 0.0], [0.0, 2.087, 0.0], [0.0, 6.262, 0.0], [0.0, 10.436, 0.0], [-2.087, 2.087, 1.476], [-2.087, 6.262, 1.476], [-2.087, 10.436, 1.476], [-2.087, 14.611, 1.476], [-6.262, 10.436, 1.476], [2.087, 6.262, 1.476], [-2.087, 4.174, 2.952], [-2.087, 8.349, 2.952], [-2.087, 12.524, 2.952], [-6.262, 8.349, 2.952], [2.087, 4.174, 2.952], [2.087, 8.349, 2.952], [0.0, 0.0, 4.428], [0.0, 4.174, 4.428], [0.0, 8.349, 4.428], [-4.174, 4.174, 4.428], [-4.174, 8.349, 4.428], [-4.174, 12.524, 4.428], [-0.013, 2.082, 5.911], [-0.047, 6.264, 5.889], [-0.029, 10.44, 5.915], [-4.111, 6.26, 5.923], [-4.139, 10.446, 5.91], [-4.18, 14.597, 5.908], [-2.055, 14.594, 7.325], [-6.241, 10.462, 7.34], [2.034, 6.222, 7.324], [-2.121, 2.103, 7.382], [-2.051, 6.25, 7.487], [-2.085, 10.468, 7.443], [-6.225, 8.344, 8.755], [2.018, 8.291, 8.795], [1.971, 4.175, 8.836], [-1.986, 4.124, 8.922], [-2.102, 8.392, 8.956], [-2.02, 12.579, 8.937], [0.0, 0.199, 10.107], [-4.277, 12.781, 10.242], [0.021, 8.462, 10.41], [-4.264, 8.212, 10.405], [-4.034, 4.331, 10.474], [0.087, 3.814, 10.642], [-4.589, 10.579, 11.708], [-1.497, 5.942, 11.893], [1.416, 10.007, 12.117], [2.973, 5.964, 12.179], [-0.501, 1.661, 12.253], [-2.581, 11.774, 12.259], [-3.921, 6.335, 12.337], [-2.022, 14.03, 12.39], [-3.607, 15.82, 12.489], [-2.649, 3.926, 12.872], [0.719, 5.455, 12.907], [-6.497, 11.252, 12.92], [-0.557, 7.839, 12.982], [-5.254, 8.738, 13.001], [-1.666, 9.985, 13.396], [2.17, 7.882, 13.623], [0.483, 10.051, 14.281], [-0.735, 12.638, 14.237], [-5.324, 13.3, 14.295], [-4.183, 10.897, 14.293], [-2.925, 8.305, 14.386], [-0.375, 3.392, 14.412], [-7.472, 9.263, 14.435], [-1.635, 5.855, 14.503], [-6.136, 6.672, 14.517], [-4.431, 15.469, 15.706], [2.713, 9.566, 15.766], [-1.826, 10.52, 15.771], [-3.113, 12.972, 15.833], [-2.689, 3.737, 15.83], [0.715, 5.472, 15.829], [-3.884, 6.234, 15.851], [-0.54, 7.971, 15.836], [-6.385, 11.318, 15.842], [-5.155, 8.781, 15.868], [-1.602, 5.861, 17.242], [-4.104, 10.873, 17.237], [1.728, 7.541, 17.277], [-0.793, 12.529, 17.244], [-7.479, 9.194, 17.2], [-2.828, 8.353, 17.187], [-5.356, 13.399, 17.238], [0.487, 10.025, 17.284], [-6.252, 6.69, 17.222], [-0.36, 3.369, 17.104], [-5.168, 8.791, 18.665], [0.666, 5.442, 18.667], [-1.82, 10.432, 18.647], [-4.314, 15.474, 18.642], [-2.646, 3.775, 18.665], [-3.908, 6.276, 18.659], [-6.425, 11.28, 18.648], [-0.58, 7.942, 18.667], [-3.069, 12.953, 18.658], [2.793, 9.638, 18.669], [-2.865, 8.366, 20.087], [-5.376, 13.38, 20.045], [0.474, 10.036, 20.085], [-6.211, 6.713, 20.057], [-0.351, 3.366, 20.097], [-4.116, 10.855, 20.057], [1.716, 7.532, 20.001], [-0.779, 12.511, 20.064], [-7.43, 9.206, 20.121], [-1.611, 5.864, 20.092]]}, "structure_relaxed_in_r2scan": {"lattice_angstrom": [[4.174, 8.349, 0.0], [-8.349, 8.349, 0.0], [2.88, -5.186, 37.037]], "species": ["Pt", "Pt", "Pt", "Pt", "Pt", "Pt", "Pt", "Pt", "Pt", "Pt", "Ti", "Ti", "Ti", "Pt", "Pt", "Ti", "Pt", "Ti", "Pt", "Pt", "P", "Pt", "Pt", "Pt", "Pt", "Pt", "P", "Pt", "Pt", "Pt", "P", "P", "P", "In", "In", "In", "In", "In", "In", "P", "P", "P", "P", "P", "P", "In", "In", "In", "In", "In", "In", "P", "P", "P", "P", "P", "P", "In", "In", "In", "In", "In", "In", "P", "P", "P", "P", "P", "P", "In", "In", "In", "In", "In", "In", "P", "P", "P", "P", "P", "P", "In", "In", "In", "In", "In", "In", "P", "P", "P", "P", "P", "P", "In", "In", "In", "In", "In", "In", "P", "P", "P", "P", "P", "P", "In", "In", "In", "In", "In", "In", "P", "P", "P", "P", "P", "P", "In", "In", "In", "In", "In", "In", "P", "P", "P", "P", "Pt", "Pt", "Pt", "P", "Pt", "Pt", "Pt", "Pt", "Pt", "Pt", "P", "Ti", "Pt", "Ti", "Pt", "Ti", "Pt", "Pt", "Ti", "Ti", "Pt", "Pt", "Pt", "Pt", "Pt", "Pt", "Pt", "Pt", "Pt", "Pt", "Pt", "Pt", "Pt", "Pt", "Pt", "Pt", "Ti", "Ti", "Ti", "Ti", "Ti", "Pt", "Pt", "Pt", "Pt", "Pt", "Pt", "Pt", "Pt", "Pt", "Pt", "Pt", "Pt", "Pt", "Pt", "Pt", "Ti", "Ti", "Ti", "Ti", "Ti"], "cartesian_positions_angstrom": [[1.511, 3.081, -15.559], [-3.089, 3.974, -15.575], [2.366, 9.78, -15.541], [-5.582, 8.965, -15.55], [-0.909, 8.105, -15.577], [-3.437, 13.147, -15.565], [-2.17, 10.637, -15.548], [-4.3, 6.466, -15.555], [-4.748, 15.597, -15.521], [0.33, 5.612, -15.483], [-0.81, 3.516, -14.233], [-3.237, 8.547, -14.238], [0.13, 10.195, -14.17], [-4.542, 11.133, -14.142], [-2.006, 6.066, -14.121], [-6.442, 6.92, -14.067], [0.423, 0.906, -14.016], [2.458, 5.154, -14.047], [-1.159, 12.809, -14.047], [1.37, 7.734, -13.952], [-3.307, 12.822, -13.099], [1.414, 3.111, -12.779], [-3.013, 3.909, -12.755], [-5.514, 9.018, -12.761], [-1.054, 8.233, -12.721], [-2.29, 10.695, -12.624], [2.951, 8.653, -12.523], [-4.207, 6.543, -12.528], [0.214, 5.71, -12.477], [-4.324, 14.936, -12.437], [-0.648, 3.636, -11.785], [-0.054, 10.36, -11.719], [-3.454, 8.702, -11.69], [-6.216, 6.429, -10.696], [-2.07, 6.135, -10.684], [2.043, 6.13, -10.539], [-6.22, 10.368, -10.421], [2.12, 10.342, -10.188], [-1.982, 10.456, -9.889], [-6.231, 12.47, -8.905], [-2.127, 12.746, -8.892], [-6.268, 8.317, -8.892], [2.098, 8.172, -8.86], [-2.16, 4.214, -8.843], [-1.997, 8.165, -8.816], [0.015, -0.036, -7.387], [-0.017, 4.153, -7.43], [0.046, 8.3, -7.318], [-0.042, 12.584, -7.363], [-4.148, 8.334, -7.413], [-4.189, 12.545, -7.374], [-0.002, 2.072, -5.926], [0.014, 6.203, -5.884], [-0.005, 10.45, -5.918], [-4.184, 6.293, -5.878], [-4.166, 10.431, -5.926], [-4.176, 14.606, -5.882], [-6.262, 6.262, -4.428], [-6.262, 10.436, -4.428], [2.087, 6.262, -4.428], [-2.087, 2.087, -4.428], [-2.087, 6.262, -4.428], [-2.087, 10.436, -4.428], [-6.262, 8.349, -2.952], [2.087, 4.174, -2.952], [2.087, 8.349, -2.952], [-2.087, 4.174, -2.952], [-2.087, 8.349, -2.952], [-2.087, 12.524, -2.952], [0.0, 12.524, -1.476], [-4.174, 8.349, -1.476], [-4.174, 12.524, -1.476], [0.0, 0.0, -1.476], [0.0, 4.174, -1.476], [0.0, 8.349, -1.476], [-4.174, 6.262, 0.0], [-4.174, 10.436, 0.0], [-4.174, 14.611, 0.0], [0.0, 2.087, 0.0], [0.0, 6.262, 0.0], [0.0, 10.436, 0.0], [-2.087, 2.087, 1.476], [-2.087, 6.262, 1.476], [-2.087, 10.436, 1.476], [-2.087, 14.611, 1.476], [-6.262, 10.436, 1.476], [2.087, 6.262, 1.476], [-2.087, 4.174, 2.952], [-2.087, 8.349, 2.952], [-2.087, 12.524, 2.952], [-6.262, 8.349, 2.952], [2.087, 4.174, 2.952], [2.087, 8.349, 2.952], [0.0, 0.0, 4.428], [0.0, 4.174, 4.428], [0.0, 8.349, 4.428], [-4.174, 4.174, 4.428], [-4.174, 8.349, 4.428], [-4.174, 12.524, 4.428], [-0.006, 2.084, 5.911], [-0.04, 6.264, 5.883], [-0.014, 10.442, 5.91], [-4.105, 6.261, 5.92], [-4.131, 10.446, 5.901], [-4.165, 14.596, 5.908], [-2.041, 14.586, 7.34], [-6.225, 10.451, 7.338], [2.045, 6.211, 7.315], [-2.11, 2.127, 7.39], [-2.041, 6.244, 7.483], [-2.076, 10.464, 7.434], [-6.201, 8.341, 8.774], [2.017, 8.291, 8.771], [2.0, 4.166, 8.832], [-1.96, 4.147, 8.955], [-2.099, 8.392, 8.952], [-1.989, 12.563, 8.94], [-0.01, 0.206, 10.082], [-4.243, 12.788, 10.224], [0.03, 8.501, 10.387], [-4.228, 8.208, 10.43], [-4.029, 4.362, 10.495], [0.119, 3.781, 10.64], [-4.633, 10.596, 11.706], [-1.53, 5.946, 11.907], [1.384, 10.04, 12.068], [2.967, 5.952, 12.167], [-0.524, 1.637, 12.245], [-2.622, 11.75, 12.296], [-3.956, 6.39, 12.475], [-2.027, 14.007, 12.344], [-3.602, 15.791, 12.436], [-2.653, 3.946, 12.829], [0.685, 5.452, 12.886], [-6.529, 11.254, 12.942], [-0.578, 7.866, 12.946], [-5.28, 8.763, 12.982], [-1.65, 10.004, 13.433], [2.187, 7.852, 13.636], [0.501, 10.012, 14.28], [-0.769, 12.606, 14.221], [-5.387, 13.359, 14.309], [-4.22, 10.944, 14.274], [-2.912, 8.308, 14.404], [-0.406, 3.379, 14.408], [-7.504, 9.217, 14.422], [-1.634, 5.871, 14.487], [-6.158, 6.671, 14.469], [-4.404, 15.465, 15.758], [2.715, 9.58, 15.792], [-1.825, 10.486, 15.779], [-3.115, 12.962, 15.8], [-2.705, 3.754, 15.833], [0.678, 5.458, 15.83], [-3.901, 6.229, 15.848], [-0.558, 7.954, 15.864], [-6.401, 11.298, 15.812], [-5.156, 8.766, 15.88], [-1.626, 5.859, 17.256], [-4.121, 10.871, 17.226], [1.716, 7.534, 17.262], [-0.818, 12.525, 17.231], [-7.485, 9.2, 17.219], [-2.852, 8.347, 17.178], [-5.375, 13.384, 17.195], [0.472, 10.032, 17.244], [-6.257, 6.701, 17.184], [-0.379, 3.362, 17.096], [-5.181, 8.79, 18.675], [0.659, 5.44, 18.659], [-1.845, 10.432, 18.655], [-4.322, 15.459, 18.634], [-2.676, 3.77, 18.664], [-3.934, 6.269, 18.663], [-6.436, 11.291, 18.639], [-0.587, 7.938, 18.674], [-3.091, 12.94, 18.663], [2.767, 9.634, 18.66], [-2.887, 8.353, 20.095], [-5.38, 13.38, 20.056], [0.444, 10.046, 20.088], [-6.233, 6.696, 20.066], [-0.371, 3.369, 20.078], [-4.128, 10.859, 20.068], [1.714, 7.536, 20.01], [-0.809, 12.515, 20.065], [-7.452, 9.2, 20.102], [-1.631, 5.867, 20.084]]}}, {"contact_face": "(210)", "contact_strains_percent": [6.5, -4.8], "area_angstrom2": 69.7, "formula": "In32P36Pt44Ti14", "electron_barrier_eV": 0.49, "hole_barrier_eV": 0.85, "interface_energy_J_per_m2": 0.73, "rough_electron_barriers_at_the_semiconductors_upper_and_lower_faces_from_the_field_in_its_middle_eV": [0.6, 0.37], "k_mesh": [4, 4, 1], "largest_force_eV_per_angstrom": 0.119, "relaxation_settled": true, "thickest_mixed_layer_angstrom": 0.9, "contact_atoms": 58, "contact_atoms_over_3.6_angstrom_from_the_semiconductors": 28, "structure_from_the_learned_potential": {"lattice_angstrom": [[8.349, 0.0, 0.0], [0.0, 8.349, 0.0], [1.566, 1.163, 37.399]], "species": ["Ti", "Ti", "Pt", "Pt", "Pt", "Pt", "Pt", "Pt", "Ti", "Ti", "Pt", "Pt", "P", "P", "Pt", "Pt", "P", "P", "In", "In", "In", "In", "P", "P", "P", "P", "In", "In", "In", "In", "P", "P", "P", "P", "In", "In", "In", "In", "P", "P", "P", "P", "In", "In", "In", "In", "P", "P", "P", "P", "In", "In", "In", "In", "P", "P", "P", "P", "In", "In", "In", "In", "P", "P", "P", "P", "In", "In", "In", "In", "P", "P", "P", "P", "In", "In", "In", "In", "P", "P", "Pt", "Pt", "P", "P", "Pt", "Pt", "Ti", "Ti", "Pt", "Pt", "Pt", "Pt", "Pt", "Pt", "Pt", "Pt", "Ti", "Ti", "Pt", "Pt", "Pt", "Pt", "Pt", "Pt", "Ti", "Ti", "Pt", "Pt", "Pt", "Pt", "Pt", "Pt", "Ti", "Ti", "Pt", "Pt", "Pt", "Pt", "Pt", "Pt", "Ti", "Ti", "Pt", "Pt", "Pt", "Pt"], "cartesian_positions_angstrom": [[2.102, 7.725, -15.131], [6.277, 7.725, -15.13], [0.014, 3.58, -14.841], [4.188, 3.579, -14.84], [6.269, 1.953, -13.902], [2.094, 1.952, -13.902], [8.357, 6.088, -13.829], [4.183, 6.088, -13.829], [2.096, 4.493, -13.129], [6.271, 4.493, -13.128], [2.096, 7.643, -12.675], [6.271, 7.644, -12.674], [4.185, 0.461, -12.999], [8.36, 0.462, -12.999], [0.005, 2.712, -12.173], [4.18, 2.712, -12.173], [8.352, 5.038, -11.694], [4.178, 5.037, -11.694], [6.267, 2.226, -10.499], [2.092, 2.226, -10.499], [6.253, 6.138, -10.255], [2.079, 6.138, -10.255], [6.262, 0.045, -9.03], [2.087, 0.046, -9.03], [6.264, 4.112, -8.705], [2.09, 4.112, -8.705], [4.176, 4.172, -7.281], [4.173, 8.351, -7.477], [0.002, 4.172, -7.281], [-0.001, 8.351, -7.477], [4.176, 6.308, -5.911], [4.175, 2.036, -5.906], [0.001, 6.309, -5.911], [0.001, 2.036, -5.906], [6.262, 2.087, -4.428], [6.262, 6.262, -4.428], [2.087, 2.087, -4.428], [2.087, 6.262, -4.428], [6.262, 4.174, -2.952], [6.262, 0.0, -2.952], [2.087, 4.174, -2.952], [2.087, 0.0, -2.952], [0.0, 8.349, -1.476], [0.0, 4.174, -1.476], [4.174, 8.349, -1.476], [4.174, 4.174, -1.476], [0.0, 2.087, 0.0], [0.0, 6.262, 0.0], [4.174, 2.087, 0.0], [4.174, 6.262, 0.0], [2.087, 6.262, 1.476], [2.087, 2.087, 1.476], [6.262, 6.262, 1.476], [6.262, 2.087, 1.476], [2.087, 0.0, 2.952], [2.087, 4.174, 2.952], [6.262, 0.0, 2.952], [6.262, 4.174, 2.952], [4.174, 4.174, 4.428], [4.174, 8.349, 4.428], [0.0, 4.174, 4.428], [0.0, 0.0, 4.428], [4.158, 6.254, 5.896], [4.194, 2.094, 5.907], [-0.017, 6.255, 5.896], [0.02, 2.094, 5.907], [6.284, 2.111, 7.395], [6.242, 6.237, 7.378], [2.11, 2.111, 7.395], [2.068, 6.237, 7.378], [2.065, -0.005, 8.811], [6.24, -0.005, 8.811], [6.288, 4.178, 8.903], [2.113, 4.178, 8.903], [4.153, 8.256, 10.28], [8.327, 8.256, 10.28], [4.206, 4.327, 10.413], [0.032, 4.327, 10.413], [3.833, 2.035, 11.78], [8.007, 2.035, 11.78], [4.523, 6.397, 12.115], [0.348, 6.397, 12.116], [2.449, 6.204, 12.707], [6.623, 6.204, 12.707], [1.736, 2.058, 12.949], [5.911, 2.058, 12.949], [7.954, 0.342, 13.669], [3.778, 0.341, 13.67], [5.781, 4.526, 13.967], [1.606, 4.526, 13.967], [1.573, 7.116, 14.654], [5.748, 7.116, 14.654], [7.876, 2.858, 14.75], [3.702, 2.858, 14.75], [1.571, 1.212, 15.558], [5.746, 1.212, 15.559], [3.694, 5.361, 15.546], [7.868, 5.361, 15.546], [1.588, 3.696, 16.537], [5.762, 3.697, 16.537], [7.836, 7.896, 16.395], [3.661, 7.897, 16.395], [1.578, 6.264, 17.3], [5.752, 6.264, 17.3], [7.864, 2.083, 17.23], [3.69, 2.083, 17.23], [1.599, 0.444, 18.179], [5.774, 0.444, 18.179], [7.849, 4.598, 18.205], [3.675, 4.598, 18.206], [1.593, 2.963, 19.207], [5.767, 2.963, 19.208], [7.848, 7.114, 18.984], [3.674, 7.114, 18.984], [1.594, 5.519, 19.932], [5.769, 5.519, 19.932], [7.858, 1.296, 19.828], [3.684, 1.296, 19.828], [1.589, 8.038, 20.852], [5.763, 8.038, 20.852], [7.84, 3.805, 20.858], [3.665, 3.805, 20.858], [1.57, 2.132, 21.935], [5.744, 2.132, 21.936], [7.849, 6.36, 21.696], [3.674, 6.36, 21.696]]}, "structure_relaxed_in_r2scan": {"lattice_angstrom": [[8.349, 0.0, 0.0], [0.0, 8.349, 0.0], [1.576, 1.236, 37.384]], "species": ["Ti", "Ti", "Pt", "Pt", "Pt", "Pt", "Pt", "Pt", "Ti", "Ti", "Pt", "Pt", "P", "P", "Pt", "Pt", "P", "P", "In", "In", "In", "In", "P", "P", "P", "P", "In", "In", "In", "In", "P", "P", "P", "P", "In", "In", "In", "In", "P", "P", "P", "P", "In", "In", "In", "In", "P", "P", "P", "P", "In", "In", "In", "In", "P", "P", "P", "P", "In", "In", "In", "In", "P", "P", "P", "P", "In", "In", "In", "In", "P", "P", "P", "P", "In", "In", "In", "In", "P", "P", "Pt", "Pt", "P", "P", "Pt", "Pt", "Ti", "Ti", "Pt", "Pt", "Pt", "Pt", "Pt", "Pt", "Pt", "Pt", "Ti", "Ti", "Pt", "Pt", "Pt", "Pt", "Pt", "Pt", "Ti", "Ti", "Pt", "Pt", "Pt", "Pt", "Pt", "Pt", "Ti", "Ti", "Pt", "Pt", "Pt", "Pt", "Pt", "Pt", "Ti", "Ti", "Pt", "Pt", "Pt", "Pt"], "cartesian_positions_angstrom": [[2.096, 7.644, -15.071], [6.27, 7.644, -15.071], [0.003, 3.554, -14.894], [4.178, 3.554, -14.894], [6.265, 1.99, -13.982], [2.091, 1.99, -13.982], [8.353, 6.064, -13.852], [4.178, 6.064, -13.852], [2.091, 4.508, -13.088], [6.266, 4.509, -13.087], [2.085, 7.68, -12.634], [6.26, 7.68, -12.633], [4.172, 0.442, -13.053], [8.347, 0.442, -13.053], [0.006, 2.622, -12.197], [4.18, 2.622, -12.197], [8.354, 4.958, -11.731], [4.18, 4.958, -11.731], [6.267, 2.215, -10.486], [2.092, 2.215, -10.486], [6.267, 6.159, -10.289], [2.092, 6.159, -10.289], [6.264, 0.058, -9.004], [2.09, 0.058, -9.004], [6.265, 4.141, -8.74], [2.09, 4.141, -8.74], [4.177, 4.185, -7.305], [4.177, 8.364, -7.472], [0.003, 4.185, -7.305], [0.002, 8.364, -7.472], [4.175, 6.315, -5.911], [4.175, 2.056, -5.907], [0.0, 6.315, -5.911], [0.0, 2.056, -5.907], [6.262, 2.087, -4.428], [6.262, 6.262, -4.428], [2.087, 2.087, -4.428], [2.087, 6.262, -4.428], [6.262, 4.174, -2.952], [6.262, 0.0, -2.952], [2.087, 4.174, -2.952], [2.087, 0.0, -2.952], [0.0, 8.349, -1.476], [0.0, 4.174, -1.476], [4.174, 8.349, -1.476], [4.174, 4.174, -1.476], [0.0, 2.087, 0.0], [0.0, 6.262, 0.0], [4.174, 2.087, 0.0], [4.174, 6.262, 0.0], [2.087, 6.262, 1.476], [2.087, 2.087, 1.476], [6.262, 6.262, 1.476], [6.262, 2.087, 1.476], [2.087, 0.0, 2.952], [2.087, 4.174, 2.952], [6.262, 0.0, 2.952], [6.262, 4.174, 2.952], [4.174, 4.174, 4.428], [4.174, 8.349, 4.428], [0.0, 4.174, 4.428], [0.0, 0.0, 4.428], [4.157, 6.255, 5.902], [4.206, 2.092, 5.908], [-0.018, 6.255, 5.902], [0.031, 2.092, 5.908], [6.299, 2.097, 7.395], [6.241, 6.229, 7.383], [2.124, 2.097, 7.395], [2.066, 6.229, 7.383], [2.1, -0.013, 8.823], [6.275, -0.013, 8.823], [6.295, 4.166, 8.901], [2.12, 4.166, 8.901], [4.196, 8.208, 10.292], [8.37, 8.208, 10.292], [4.22, 4.308, 10.411], [0.045, 4.308, 10.411], [3.783, 2.006, 11.764], [7.957, 2.006, 11.764], [4.487, 6.354, 12.157], [0.312, 6.354, 12.157], [2.408, 6.198, 12.687], [6.582, 6.198, 12.687], [1.702, 2.045, 12.995], [5.877, 2.045, 12.995], [7.944, 0.366, 13.676], [3.77, 0.366, 13.676], [5.766, 4.516, 13.982], [1.592, 4.516, 13.982], [1.563, 7.106, 14.641], [5.737, 7.106, 14.641], [7.865, 2.843, 14.768], [3.69, 2.843, 14.768], [1.557, 1.197, 15.592], [5.731, 1.197, 15.592], [3.701, 5.37, 15.511], [7.876, 5.37, 15.511], [1.592, 3.687, 16.546], [5.766, 3.687, 16.546], [7.827, 7.898, 16.398], [3.652, 7.898, 16.398], [1.57, 6.281, 17.282], [5.745, 6.281, 17.282], [7.856, 2.085, 17.236], [3.681, 2.085, 17.236], [1.588, 0.446, 18.205], [5.762, 0.446, 18.205], [7.84, 4.612, 18.171], [3.666, 4.612, 18.171], [1.579, 2.971, 19.199], [5.754, 2.971, 19.199], [7.844, 7.135, 18.982], [3.67, 7.135, 18.982], [1.581, 5.549, 19.885], [5.756, 5.549, 19.885], [7.841, 1.315, 19.863], [3.666, 1.315, 19.863], [1.579, 8.059, 20.864], [5.753, 8.059, 20.864], [7.843, 3.846, 20.84], [3.668, 3.846, 20.84], [1.58, 2.182, 21.892], [5.754, 2.182, 21.892], [7.841, 6.386, 21.661], [3.667, 6.386, 21.66]]}}, {"contact_face": "(110)", "contact_strains_percent": [6.5, 0.4], "area_angstrom2": 69.7, "formula": "In32P36Pt51Ti15", "electron_barrier_eV": 0.49, "hole_barrier_eV": 0.84, "interface_energy_J_per_m2": 0.93, "rough_electron_barriers_at_the_semiconductors_upper_and_lower_faces_from_the_field_in_its_middle_eV": [0.43, 0.56], "k_mesh": [4, 2, 1], "largest_force_eV_per_angstrom": 0.037, "relaxation_settled": true, "thickest_mixed_layer_angstrom": 2.3, "contact_atoms": 66, "contact_atoms_over_3.6_angstrom_from_the_semiconductors": 36, "structure_from_the_learned_potential": {"lattice_angstrom": [[4.174, 4.174, 0.0], [-8.349, 8.349, 0.0], [4.03, -2.225, 39.367]], "species": ["Pt", "Pt", "Pt", "Pt", "Pt", "Pt", "Ti", "Pt", "Ti", "Pt", "Ti", "Pt", "P", "Pt", "Pt", "Pt", "Pt", "Pt", "P", "P", "Pt", "In", "In", "In", "In", "P", "P", "P", "P", "In", "In", "In", "In", "P", "P", "P", "P", "In", "In", "In", "In", "P", "P", "P", "P", "In", "In", "In", "In", "P", "P", "P", "P", "In", "In", "In", "In", "P", "P", "P", "P", "In", "In", "In", "In", "P", "P", "P", "P", "In", "In", "In", "In", "P", "P", "P", "P", "In", "In", "In", "In", "Pt", "P", "P", "Pt", "Pt", "Pt", "Pt", "Pt", "P", "P", "P", "Ti", "Pt", "Pt", "Pt", "Ti", "Ti", "Pt", "Pt", "Pt", "Pt", "Pt", "Pt", "Ti", "Ti", "Ti", "Pt", "Pt", "Pt", "Pt", "Pt", "Pt", "Pt", "Pt", "Pt", "Ti", "Ti", "Ti", "Pt", "Pt", "Pt", "Pt", "Pt", "Pt", "Pt", "Pt", "Pt", "Ti", "Ti", "Ti", "Pt", "Pt", "Pt"], "cartesian_positions_angstrom": [[-6.438, 7.235, -15.464], [-1.471, 6.517, -15.394], [-4.287, 9.394, -15.437], [1.26, 3.672, -15.421], [-0.759, 1.658, -15.372], [-3.549, 4.369, -15.27], [-3.862, 7.178, -14.116], [-1.89, 8.974, -14.127], [-6.65, 9.53, -14.127], [-4.699, 11.757, -13.996], [-1.434, 4.172, -13.79], [1.07, 5.972, -13.959], [1.365, 3.749, -12.986], [-1.369, 6.478, -12.687], [-6.408, 7.257, -12.732], [-0.366, 2.004, -12.687], [-4.315, 9.352, -12.591], [-3.753, 5.196, -12.477], [0.687, 7.153, -12.007], [-4.422, 7.251, -11.547], [2.95, 3.489, -11.19], [-6.755, 9.54, -10.911], [-2.984, 10.375, -10.322], [-1.728, 2.16, -10.298], [-2.149, 6.201, -10.216], [2.232, 4.142, -9.016], [-2.148, 8.376, -8.887], [-6.371, 8.196, -8.801], [-2.038, 4.175, -8.749], [4.132, 4.197, -7.324], [0.141, 4.168, -7.456], [-0.045, 8.358, -7.385], [-4.226, 8.33, -7.399], [0.008, 2.127, -5.894], [0.019, 6.248, -5.932], [-4.18, 6.259, -5.899], [-4.189, 10.417, -5.896], [-2.087, 10.436, -4.428], [-6.262, 10.436, -4.428], [2.087, 6.262, -4.428], [-2.087, 6.262, -4.428], [-6.262, 8.349, -2.952], [2.087, 4.174, -2.952], [-2.087, 4.174, -2.952], [-2.087, 8.349, -2.952], [0.0, 8.349, -1.476], [-4.174, 8.349, -1.476], [4.174, 4.174, -1.476], [0.0, 4.174, -1.476], [-4.174, 6.262, 0.0], [-4.174, 10.436, 0.0], [0.0, 2.087, 0.0], [0.0, 6.262, 0.0], [2.087, 6.262, 1.476], [-2.087, 6.262, 1.476], [-2.087, 10.436, 1.476], [2.087, 2.087, 1.476], [-2.087, 4.174, 2.952], [-2.087, 8.349, 2.952], [-6.262, 8.349, 2.952], [2.087, 4.174, 2.952], [4.174, 4.174, 4.428], [0.0, 4.174, 4.428], [0.0, 8.349, 4.428], [-4.174, 8.349, 4.428], [-0.008, 2.088, 5.866], [-0.05, 6.271, 5.93], [-4.138, 6.27, 5.958], [-4.143, 10.42, 5.881], [-2.084, 10.452, 7.397], [2.093, 2.034, 7.295], [2.08, 6.298, 7.332], [-2.079, 6.299, 7.539], [2.201, 4.148, 8.656], [-6.341, 8.369, 8.87], [-2.131, 4.121, 8.915], [-2.215, 8.453, 8.986], [0.124, 4.11, 10.092], [-4.243, 12.198, 10.322], [-4.353, 8.31, 10.452], [-0.824, 8.847, 11.1], [-2.408, 3.869, 11.243], [1.133, 5.892, 11.645], [1.433, 2.644, 12.01], [-3.092, 6.463, 12.044], [-4.634, 10.364, 12.186], [2.551, 4.539, 12.897], [-0.29, 7.07, 13.086], [-5.124, 7.834, 13.136], [-1.702, 5.01, 13.229], [-2.667, 10.376, 13.449], [0.117, 1.816, 13.576], [-2.756, 7.44, 14.408], [-4.924, 5.258, 14.462], [-1.99, 2.648, 14.518], [-7.514, 8.162, 14.552], [0.346, 4.741, 14.484], [-5.513, 10.081, 14.585], [-2.349, 5.148, 15.597], [-3.208, 9.834, 15.757], [0.49, 2.329, 15.834], [-0.24, 7.092, 15.813], [2.584, 4.251, 15.849], [-5.102, 7.717, 15.881], [-4.756, 5.315, 17.178], [-7.514, 8.177, 17.272], [-2.098, 2.493, 17.167], [-2.686, 7.434, 17.179], [-5.497, 10.193, 17.261], [0.113, 4.69, 17.184], [-2.375, 4.941, 18.421], [-5.124, 7.763, 18.57], [0.42, 2.23, 18.568], [-0.268, 7.095, 18.526], [-3.013, 9.89, 18.509], [2.556, 4.303, 18.552], [-2.681, 7.408, 19.873], [-5.525, 10.178, 19.951], [0.129, 4.715, 19.926], [-4.776, 5.339, 19.9], [-7.565, 8.132, 19.935], [-2.003, 2.555, 19.889], [-0.255, 7.07, 21.229], [-3.069, 9.858, 21.236], [2.51, 4.285, 21.265], [-2.299, 5.001, 21.176], [-5.132, 7.782, 21.273], [0.405, 2.208, 21.322], [-4.812, 5.454, 22.667], [-7.487, 8.17, 22.654], [-2.024, 2.488, 22.64], [-2.692, 7.422, 22.573], [-5.494, 10.204, 22.665], [0.066, 4.619, 22.636]]}, "structure_relaxed_in_r2scan": {"lattice_angstrom": [[4.174, 4.174, 0.0], [-8.349, 8.349, 0.0], [4.011, -2.239, 39.387]], "species": ["Pt", "Pt", "Pt", "Pt", "Pt", "Pt", "Ti", "Pt", "Ti", "Pt", "Ti", "Pt", "P", "Pt", "Pt", "Pt", "Pt", "Pt", "P", "P", "Pt", "In", "In", "In", "In", "P", "P", "P", "P", "In", "In", "In", "In", "P", "P", "P", "P", "In", "In", "In", "In", "P", "P", "P", "P", "In", "In", "In", "In", "P", "P", "P", "P", "In", "In", "In", "In", "P", "P", "P", "P", "In", "In", "In", "In", "P", "P", "P", "P", "In", "In", "In", "In", "P", "P", "P", "P", "In", "In", "In", "In", "Pt", "P", "P", "Pt", "Pt", "Pt", "Pt", "Pt", "P", "P", "P", "Ti", "Pt", "Pt", "Pt", "Ti", "Ti", "Pt", "Pt", "Pt", "Pt", "Pt", "Pt", "Ti", "Ti", "Ti", "Pt", "Pt", "Pt", "Pt", "Pt", "Pt", "Pt", "Pt", "Pt", "Ti", "Ti", "Ti", "Pt", "Pt", "Pt", "Pt", "Pt", "Pt", "Pt", "Pt", "Pt", "Ti", "Ti", "Ti", "Pt", "Pt", "Pt"], "cartesian_positions_angstrom": [[-6.473, 7.28, -15.463], [-1.56, 6.576, -15.407], [-4.305, 9.423, -15.445], [1.22, 3.716, -15.412], [-0.765, 1.701, -15.386], [-3.582, 4.384, -15.31], [-3.945, 7.15, -14.135], [-1.894, 9.029, -14.105], [-6.678, 9.572, -14.112], [-4.716, 11.814, -13.979], [-1.435, 4.236, -13.84], [1.087, 5.976, -13.9], [1.388, 3.774, -13.004], [-1.419, 6.548, -12.709], [-6.441, 7.292, -12.709], [-0.416, 2.074, -12.718], [-4.338, 9.333, -12.645], [-3.707, 5.145, -12.456], [0.663, 7.114, -11.929], [-4.413, 7.216, -11.596], [2.924, 3.364, -11.152], [-6.901, 9.522, -10.899], [-3.066, 10.366, -10.304], [-1.702, 2.165, -10.267], [-2.14, 6.216, -10.212], [2.212, 4.132, -9.034], [-2.147, 8.387, -8.888], [-6.357, 8.171, -8.812], [-2.028, 4.191, -8.743], [4.132, 4.19, -7.337], [0.142, 4.174, -7.44], [-0.038, 8.366, -7.384], [-4.219, 8.327, -7.386], [0.008, 2.118, -5.898], [0.019, 6.256, -5.931], [-4.181, 6.26, -5.895], [-4.19, 10.42, -5.896], [-2.087, 10.436, -4.428], [-6.262, 10.436, -4.428], [2.087, 6.262, -4.428], [-2.087, 6.262, -4.428], [-6.262, 8.349, -2.952], [2.087, 4.174, -2.952], [-2.087, 4.174, -2.952], [-2.087, 8.349, -2.952], [0.0, 8.349, -1.476], [-4.174, 8.349, -1.476], [4.174, 4.174, -1.476], [0.0, 4.174, -1.476], [-4.174, 6.262, 0.0], [-4.174, 10.436, 0.0], [0.0, 2.087, 0.0], [0.0, 6.262, 0.0], [2.087, 6.262, 1.476], [-2.087, 6.262, 1.476], [-2.087, 10.436, 1.476], [2.087, 2.087, 1.476], [-2.087, 4.174, 2.952], [-2.087, 8.349, 2.952], [-6.262, 8.349, 2.952], [2.087, 4.174, 2.952], [4.174, 4.174, 4.428], [0.0, 4.174, 4.428], [0.0, 8.349, 4.428], [-4.174, 8.349, 4.428], [-0.019, 2.089, 5.87], [-0.019, 6.266, 5.938], [-4.095, 6.261, 5.941], [-4.133, 10.424, 5.873], [-2.044, 10.432, 7.351], [2.091, 2.042, 7.269], [2.095, 6.303, 7.378], [-2.043, 6.261, 7.546], [2.178, 4.132, 8.686], [-6.259, 8.354, 8.806], [-2.141, 4.119, 9.0], [-2.138, 8.43, 8.947], [0.145, 4.122, 10.187], [-4.153, 11.929, 10.136], [-4.278, 8.385, 10.408], [-0.794, 8.91, 11.08], [-2.413, 3.893, 11.337], [1.115, 5.894, 11.754], [1.496, 2.664, 12.116], [-3.07, 6.504, 11.991], [-4.572, 10.367, 12.184], [2.494, 4.54, 13.058], [-0.372, 7.13, 13.125], [-5.124, 7.846, 13.153], [-1.777, 5.006, 13.352], [-2.676, 10.376, 13.509], [0.118, 1.82, 13.598], [-2.809, 7.45, 14.371], [-4.978, 5.287, 14.53], [-2.034, 2.696, 14.548], [-7.579, 8.149, 14.567], [0.293, 4.79, 14.527], [-5.561, 10.187, 14.582], [-2.405, 5.174, 15.687], [-3.251, 9.868, 15.83], [0.403, 2.263, 15.883], [-0.316, 7.101, 15.846], [2.537, 4.286, 15.905], [-5.168, 7.764, 15.902], [-4.805, 5.361, 17.201], [-7.591, 8.16, 17.275], [-2.118, 2.562, 17.186], [-2.748, 7.471, 17.184], [-5.57, 10.214, 17.282], [0.048, 4.696, 17.19], [-2.428, 4.987, 18.466], [-5.163, 7.806, 18.599], [0.363, 2.252, 18.59], [-0.342, 7.107, 18.553], [-3.079, 9.909, 18.548], [2.475, 4.33, 18.588], [-2.735, 7.437, 19.908], [-5.557, 10.237, 19.984], [0.057, 4.696, 19.953], [-4.826, 5.364, 19.916], [-7.624, 8.146, 19.942], [-2.054, 2.588, 19.903], [-0.296, 7.09, 21.249], [-3.119, 9.877, 21.264], [2.454, 4.323, 21.284], [-2.38, 5.029, 21.209], [-5.205, 7.805, 21.299], [0.374, 2.218, 21.319], [-4.876, 5.46, 22.7], [-7.583, 8.129, 22.727], [-2.04, 2.557, 22.695], [-2.731, 7.458, 22.591], [-5.523, 10.243, 22.695], [-0.008, 4.625, 22.644]]}}, {"contact_face": "(100)", "contact_strains_percent": [6.5, 6.5], "area_angstrom2": 69.7, "formula": "In32P36Pt44Ti12", "electron_barrier_eV": -0.1, "hole_barrier_eV": 1.44, "interface_energy_J_per_m2": 0.31, "k_mesh": [4, 4, 1], "largest_force_eV_per_angstrom": 0.119, "relaxation_settled": true, "thickest_mixed_layer_angstrom": 0.0, "contact_atoms": 56, "contact_atoms_over_3.6_angstrom_from_the_semiconductors": 32, "structure_from_the_learned_potential": {"lattice_angstrom": [[8.349, 0.0, 0.0], [0.0, 8.349, 0.0], [-0.012, 0.008, 37.499]], "species": ["Pt", "Pt", "Pt", "Pt", "Ti", "Ti", "Ti", "Ti", "Pt", "Pt", "Pt", "Pt", "Pt", "Pt", "Pt", "Pt", "P", "P", "P", "P", "In", "In", "In", "In", "P", "P", "P", "P", "In", "In", "In", "In", "P", "P", "P", "P", "In", "In", "In", "In", "P", "P", "P", "P", "In", "In", "In", "In", "P", "P", "P", "P", "In", "In", "In", "In", "P", "P", "P", "P", "In", "In", "In", "In", "P", "P", "P", "P", "In", "In", "In", "In", "P", "P", "P", "P", "In", "In", "In", "In", "P", "P", "P", "P", "Pt", "Pt", "Pt", "Pt", "Pt", "Pt", "Pt", "Pt", "Ti", "Ti", "Ti", "Ti", "Pt", "Pt", "Pt", "Pt", "Pt", "Pt", "Pt", "Pt", "Pt", "Pt", "Pt", "Pt", "Ti", "Ti", "Ti", "Ti", "Pt", "Pt", "Pt", "Pt", "Pt", "Pt", "Pt", "Pt", "Pt", "Pt", "Pt", "Pt"], "cartesian_positions_angstrom": [[0.01, 2.064, -15.059], [4.171, 2.073, -15.06], [0.007, 6.244, -15.06], [4.181, 6.238, -15.059], [6.267, 8.323, -15.033], [2.079, 0.011, -15.029], [6.259, 4.155, -15.034], [2.097, 4.18, -15.031], [6.266, 2.026, -13.234], [2.093, 6.309, -13.229], [6.269, 6.204, -13.226], [2.092, 2.133, -13.221], [4.178, 8.334, -13.182], [0.005, 4.16, -13.182], [8.343, 8.333, -13.176], [4.191, 4.159, -13.176], [4.179, 2.072, -11.977], [8.347, 2.075, -11.978], [4.177, 6.249, -11.977], [0.003, 6.245, -11.976], [6.26, 6.263, -10.321], [2.084, 2.081, -10.322], [2.088, 6.256, -10.317], [6.26, 2.087, -10.316], [2.087, 4.166, -8.871], [2.09, -0.005, -8.871], [6.26, 4.176, -8.87], [6.264, 8.348, -8.868], [4.174, 4.174, -7.379], [4.174, 8.348, -7.38], [-0.001, 4.175, -7.38], [0.001, 8.348, -7.379], [4.174, 6.26, -5.926], [4.175, 2.085, -5.925], [0.001, 6.26, -5.926], [0.0, 2.085, -5.926], [6.262, 2.087, -4.428], [6.262, 6.262, -4.428], [2.087, 2.087, -4.428], [2.087, 6.262, -4.428], [6.262, 4.174, -2.952], [6.262, 0.0, -2.952], [2.087, 4.174, -2.952], [2.087, 0.0, -2.952], [0.0, 8.349, -1.476], [0.0, 4.174, -1.476], [4.174, 8.349, -1.476], [4.174, 4.174, -1.476], [0.0, 2.087, 0.0], [0.0, 6.262, 0.0], [4.174, 2.087, 0.0], [4.174, 6.262, 0.0], [2.087, 6.262, 1.476], [2.087, 2.087, 1.476], [6.262, 6.262, 1.476], [6.262, 2.087, 1.476], [2.087, 0.0, 2.952], [2.087, 4.174, 2.952], [6.262, 0.0, 2.952], [6.262, 4.174, 2.952], [4.174, 4.174, 4.428], [4.174, 8.349, 4.428], [0.0, 4.174, 4.428], [0.0, 0.0, 4.428], [4.175, 6.261, 5.925], [4.175, 2.087, 5.925], [-0.0, 6.261, 5.926], [0.001, 2.087, 5.925], [6.262, 2.088, 7.378], [6.261, 6.262, 7.379], [2.088, 2.089, 7.379], [2.087, 6.262, 7.379], [2.101, 8.349, 8.868], [6.251, 4.173, 8.87], [6.275, 8.349, 8.868], [2.077, 4.174, 8.871], [4.19, 0.004, 10.317], [4.164, 4.171, 10.32], [0.015, 8.346, 10.317], [8.337, 4.17, 10.32], [4.173, 6.262, 11.974], [4.134, 2.084, 11.983], [8.318, 2.079, 11.978], [8.342, 6.259, 11.978], [6.235, 2.046, 13.172], [2.088, 6.259, 13.171], [6.26, 6.273, 13.183], [2.058, 2.032, 13.185], [0.14, 4.166, 13.213], [4.319, 4.174, 13.212], [8.25, 8.34, 13.232], [4.079, 8.341, 13.232], [6.307, 4.146, 15.019], [2.135, 4.17, 15.018], [2.061, 8.315, 15.033], [6.238, -0.004, 15.033], [4.152, 2.099, 15.053], [8.35, 6.241, 15.055], [8.313, 2.093, 15.056], [4.158, 6.243, 15.057], [8.359, 4.165, 16.894], [8.342, 8.339, 16.887], [4.184, 4.167, 16.899], [4.166, 8.343, 16.882], [6.261, 6.248, 16.898], [6.246, 2.073, 16.91], [2.086, 6.248, 16.912], [2.074, 2.073, 16.898], [6.265, 4.173, 18.744], [6.24, 8.332, 18.745], [2.078, 4.162, 18.744], [2.077, 8.353, 18.746], [8.344, 6.247, 18.748], [8.341, 2.074, 18.747], [4.179, 6.257, 18.748], [4.161, 2.071, 18.748], [8.35, 4.162, 20.596], [8.342, 8.338, 20.588], [4.177, 4.165, 20.587], [4.167, 8.339, 20.597], [6.261, 6.249, 20.61], [6.256, 2.074, 20.61], [2.087, 6.254, 20.606], [2.08, 2.082, 20.607]]}, "structure_relaxed_in_r2scan": {"lattice_angstrom": [[8.349, 0.0, 0.0], [0.0, 8.349, 0.0], [-0.007, -0.0, 37.349]], "species": ["Pt", "Pt", "Pt", "Pt", "Ti", "Ti", "Ti", "Ti", "Pt", "Pt", "Pt", "Pt", "Pt", "Pt", "Pt", "Pt", "P", "P", "P", "P", "In", "In", "In", "In", "P", "P", "P", "P", "In", "In", "In", "In", "P", "P", "P", "P", "In", "In", "In", "In", "P", "P", "P", "P", "In", "In", "In", "In", "P", "P", "P", "P", "In", "In", "In", "In", "P", "P", "P", "P", "In", "In", "In", "In", "P", "P", "P", "P", "In", "In", "In", "In", "P", "P", "P", "P", "In", "In", "In", "In", "P", "P", "P", "P", "Pt", "Pt", "Pt", "Pt", "Pt", "Pt", "Pt", "Pt", "Ti", "Ti", "Ti", "Ti", "Pt", "Pt", "Pt", "Pt", "Pt", "Pt", "Pt", "Pt", "Pt", "Pt", "Pt", "Pt", "Ti", "Ti", "Ti", "Ti", "Pt", "Pt", "Pt", "Pt", "Pt", "Pt", "Pt", "Pt", "Pt", "Pt", "Pt", "Pt"], "cartesian_positions_angstrom": [[-0.037, 2.034, -15.056], [4.219, 2.125, -15.056], [0.042, 6.299, -15.057], [4.135, 6.204, -15.056], [6.324, 8.394, -14.986], [2.024, -0.052, -14.987], [6.201, 4.118, -14.986], [2.15, 4.225, -14.985], [6.265, 2.07, -13.206], [2.088, 6.275, -13.206], [6.263, 6.252, -13.291], [2.091, 2.092, -13.291], [4.178, 8.342, -13.196], [0.001, 4.169, -13.196], [8.352, 8.342, -13.138], [4.177, 4.166, -13.138], [4.153, 2.063, -11.935], [8.374, 2.1, -11.937], [4.198, 6.272, -11.936], [-0.023, 6.236, -11.936], [6.26, 6.262, -10.327], [2.088, 2.084, -10.327], [2.087, 6.256, -10.349], [6.263, 2.09, -10.349], [2.092, 4.176, -8.88], [2.087, -0.01, -8.884], [6.258, 4.169, -8.88], [6.263, 8.356, -8.882], [4.175, 4.174, -7.395], [4.175, 8.348, -7.401], [0.001, 4.174, -7.404], [0.001, 8.348, -7.399], [4.177, 6.263, -5.907], [4.174, 2.085, -5.908], [-0.002, 6.26, -5.91], [0.001, 2.088, -5.911], [6.262, 2.087, -4.428], [6.262, 6.262, -4.428], [2.087, 2.087, -4.428], [2.087, 6.262, -4.428], [6.262, 4.174, -2.952], [6.262, 0.0, -2.952], [2.087, 4.174, -2.952], [2.087, 0.0, -2.952], [0.0, 8.349, -1.476], [0.0, 4.174, -1.476], [4.174, 8.349, -1.476], [4.174, 4.174, -1.476], [0.0, 2.087, 0.0], [0.0, 6.262, 0.0], [4.174, 2.087, 0.0], [4.174, 6.262, 0.0], [2.087, 6.262, 1.476], [2.087, 2.087, 1.476], [6.262, 6.262, 1.476], [6.262, 2.087, 1.476], [2.087, 0.0, 2.952], [2.087, 4.174, 2.952], [6.262, 0.0, 2.952], [6.262, 4.174, 2.952], [4.174, 4.174, 4.428], [4.174, 8.349, 4.428], [0.0, 4.174, 4.428], [0.0, 0.0, 4.428], [4.175, 6.263, 5.91], [4.173, 2.085, 5.911], [-0.001, 6.261, 5.912], [0.001, 2.088, 5.912], [6.261, 2.086, 7.401], [6.26, 6.259, 7.405], [2.087, 2.086, 7.405], [2.088, 6.259, 7.4], [2.083, 8.344, 8.884], [6.244, 4.17, 8.89], [6.279, 8.348, 8.888], [2.092, 4.174, 8.885], [4.181, -0.002, 10.328], [4.166, 4.169, 10.367], [0.01, 8.345, 10.367], [8.343, 4.172, 10.325], [4.182, 6.295, 11.954], [4.15, 2.045, 11.96], [8.349, 2.124, 11.956], [8.331, 6.217, 11.959], [6.254, 2.071, 13.17], [2.084, 6.261, 13.168], [6.257, 6.256, 13.206], [2.075, 2.073, 13.204], [0.033, 4.167, 13.345], [4.21, 4.169, 13.204], [8.319, 8.343, 13.205], [4.15, 8.338, 13.339], [6.184, 4.126, 15.001], [2.168, 4.212, 15.003], [2.001, 8.3, 15.005], [6.327, 0.038, 15.005], [4.193, 2.143, 15.075], [8.374, 6.321, 15.077], [8.316, 2.014, 15.078], [4.136, 6.186, 15.078], [8.352, 4.167, 16.802], [8.335, 8.342, 16.947], [4.182, 4.165, 16.945], [4.157, 8.34, 16.804], [6.257, 6.256, 16.834], [6.257, 2.078, 16.911], [2.081, 6.258, 16.914], [2.083, 2.084, 16.838], [6.351, 4.227, 18.685], [6.16, 8.278, 18.682], [1.994, 4.108, 18.682], [2.172, 8.405, 18.685], [8.307, 6.195, 18.686], [8.379, 2.139, 18.685], [4.205, 6.312, 18.686], [4.134, 2.02, 18.686], [8.35, 4.166, 20.558], [8.341, 8.342, 20.437], [4.174, 4.166, 20.438], [4.168, 8.34, 20.561], [6.256, 6.25, 20.544], [6.258, 2.077, 20.454], [2.082, 6.256, 20.454], [2.083, 2.085, 20.544]]}}], "notes_on_the_results": {"notes": ["in cells 1, 2, 3 and 4 the two interfaces together are rich in the semiconductor's anions, as the search could choose among a face's endings and add atoms; a real contact with fewer to draw on could have another barrier", "at electron barriers under 0.09 eV the Fermi level is inside r²SCAN's own conduction band, whose electrons may hold the barrier up", "in 1 of its 4 cells the two crystals have mixed, so the interface isn't abrupt: the barrier there is that of the mixed layer found, and not of the contact's own crystal and face, and the interface energy includes the heat of that reaction, as far as this thin cell and short search let it go", "the search could add or remove atoms at the chemical potentials given, as if from a reservoir, and the interface energy includes what that gained; had the two crystals been their only source, with pure elements left over, the same cells would give 1.21 J/m², or less if those elements reacted in turn"]}, "run_times": ["structure search with the learned potential PET-MAD, 6 runs (124 to 188 atoms): 434 to 1,371 s each on 16 vCPUs (AMD EPYC, Intel Xeon).", "r²SCAN relaxation in our DFT code, 4 runs (124 to 188 atoms): 164 to 392 s each on 16 vCPUs (AMD EPYC).", "r²SCAN single point in our DFT code (188 atoms): 301 s on 60 vCPUs (AMD EPYC).", "r²SCAN single point in our DFT code, 3 runs (124 to 134 atoms): 115 to 193 s each on 16 vCPUs (AMD EPYC)."]}